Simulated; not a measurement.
{"formula": "ScV3O9", "space_group": "C2/c", "property": "surface energy and band edges", "of": {"face": "(3 1 -1)", "terminations": ["O (out of 3 O), with O (out of 3 O) at 0.59 Å, O (out of 3 O) at 1.19 Å, V at 1.44 Å, VO2 at 1.71 Å, half a plane of O at 2.11 Å and Sc2O at 2.53 Å beneath it as cut", "half a plane of O, with 2 O (out of 3 O) at 0.91 Å, V at 1.23 Å, 2 O (out of 3 O) at 1.53 Å, V at 1.80 Å, 2 O (out of 3 O) at 2.17 Å and V at 2.40 Å beneath it as cut"]}, "method": {"name": "r²SCAN on a slab", "program": "dft"}, "notes": ["The cut isn't flat, but goes round some atoms.", "The cut breaks 5.5 Sc–O (2.09 to 2.11 Å) and 0.9 V–O (1.77 Å) bonds per nm², for the two new faces together.", "The slab's two sides differ, so its energy and stress are their means, and any pair of numbers is in the order of the terminations.", "The slab is bare and stoichiometric. A learned potential (PET-OMat) chose its cut.", "The remaining notes are on the crystal's structure and ground state.", "In our tests on thirteen oxides of pentavalent V, the gap in r²SCAN was from 13% narrower than the measured one to 30% wider, and more often wider."], "caution": "Some of these results are doubtful; see the notes after them.", "structure": {"cell": {"a": 14.39, "b": 7.134, "c": 10.293, "beta": 125.99}, "sites": [["Sc", "4c", 0.25, 0.25, 0], ["V", "4e", 0, 0.4683, 0.25], ["V", "8f", 0.1172, 0.1023, 0.1774], ["O", "4a", 0, 0, 0], ["O", "8f", 0.0698, 0.3236, 0.1935], ["O", "8f", 0.0976, 0.3986, 0.9019], ["O", "8f", 0.1575, 0.0309, 0.8341], ["O", "8f", 0.2251, 0.1281, 0.1627]], "relaxed_in": "r²SCAN", "starting_structure": "a calculated one from the Alexandria database", "slab": {"atoms": 130, "thickness_A": 19.7, "surface_cell": {"a": 9.13, "b": 12.52, "gamma": 108.9}}}, "values": {"mean_surface_energy_J_per_m2": null, "ionisation_energy_eV": null, "electron_affinity_eV": null}, "ground_state": {"method": "r²SCAN", "program": "dft", "energy_above_hull_meV_per_atom": 0, "magnetic_order": "none"}, "notes_on_the_results": {"notes": ["As cut, the slab has an electric field inside, from a polar cut or from charge that passes between its sides, and it wasn't relaxed. Another termination of this face needn't have one. Such a field tilts a slab's levels, and makes its energy depend on its thickness. So its figures are unreliable, and none is given as a value."], "on_the_method": {"known_error": "None applies, since it gives no value."}}, "run_times": {"this_property": ["The learned potential PET-OMat, first guess at the structure, which DFT may not use (26 atoms): 13 s on 4 vCPUs (AMD EPYC).", "The learned potential PET-OMat, screening and relaxations of candidate slabs, 6 runs: from 2.8 min (at most 128 atoms, 1 face) to 12 min (at most 128 atoms, 13 faces) on 16 vCPUs, summing to 33 min.", "r²SCAN single point, 15 runs: from 15 s (52 atoms, 4 k-points, cell with vacuum) to 11 min (130 atoms, 35 k-points, cell with vacuum) on 16 vCPUs (AMD EPYC), summing to 40 min.", "r²SCAN single point, 5 runs (26 atoms): from 16 s (30 k-points) to 30 s (42 k-points) on 4 vCPUs (AMD EPYC), summing to 1.9 min.", "r²SCAN relaxation in a fixed cell, 4 runs (6 k-points, cell with vacuum): from 37 s (52 atoms, 8 steps) to 4.2 min (78 atoms, 9 steps) on 16 vCPUs (AMD EPYC), summing to 8.5 min.", "r²SCAN single point with band energies, 2 runs (6 k-points, bands at 14 k-points, cell with vacuum): 91 s (78 atoms) and 4.0 min (104 atoms) on 16 vCPUs.", "r²SCAN single point with band energies, 2 runs (26 atoms, bands at 1 k-point): 13 s (18 k-points) and 19 s (30 k-points) on 4 vCPUs (AMD EPYC).", "HSE06 single point with band energies (26 atoms, 30 k-points, bands at 3 k-points): 40 s on 16 vCPUs (AMD EPYC).", "HSE06 single point (52 atoms, 4 k-points, cell with vacuum): 49 min on 16 vCPUs (AMD EPYC).", "HSE06 single point (78 atoms, 4 k-points, cell with vacuum): 49 min on 32 vCPUs (AMD EPYC).", "Together these used 63 vCPU-hours.", "These runs were for 5 cuts of its faces together."]}}